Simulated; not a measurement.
{"formula": "Cs3PtO2", "space_group": "Pnnm", "property": "altermagnetism and spin splitting", "method": {"name": "r²SCAN+rVV10", "program": "dft", "known_error": "Its classing of a given order agreed with a second analysis for all 137 antiferromagnets in our tests, so it is as sure as the calculated order and structure."}, "notes": ["These values belong to the calculated collinear order, which may well not be the real one, and another order would have others.", "The values leave out spin–orbit coupling.", "The remaining notes are on the crystal's structure and ground state.", "Without a U, the gap in r²SCAN+rVV10 of a compound with moments on an open d shell can be several times too narrow.", "The magnetic orders were compared without spin–orbit coupling, which is strong on Pt, and can change which is lowest.", "r²SCAN+rVV10 can choose the wrong magnetic order, or give one to a crystal that really has none."], "caution": "The crystal's structure or ground state is in some doubt; see the notes after the results.", "structure": {"cell": {"a": 6.224, "b": 11.477, "c": 4.733}, "sites": [["Cs", "2a", 0, 0, 0], ["Cs", "4g", 0.4173, 0.2291, 0], ["Pt", "2c", 0, 0.5, 0], ["O", "4g", 0.2373, 0.609, 0]], "relaxed_in": "r²SCAN+rVV10", "starting_structure": "a calculated one from the Open Quantum Materials Database"}, "values": {"is_altermagnet": false, "largest_spin_moment_within_a_sphere_μB": 0.39, "best_other_order_less_best_altermagnet_meV_per_magnetic_atom": -1.3}, "ground_state": {"method": "r²SCAN+rVV10", "program": "dft", "energy_above_hull_meV_per_atom": 0, "magnetic_order": "antiferromagnetic", "kind_of_order_is_decided_in_this_method": false}, "notes_on_the_results": {"notes": ["In the calculated order, spins are opposed in all of the Pt–Pt pairs at 4.73 Å and in all at 6.22 Å. The real crystal's pattern can be another.", "It isn't an altermagnet, since a translation takes one spin's atoms to the other's, which makes the two spins' bands the same at every k-point. Of the orders that were searched, the best altermagnet lies 1.3 meV per Pt higher. That compares the best order of each sort on the structure and k-points of the search's rougher runs, and so leaves out what each gains by relaxing.", "The remaining notes are on the crystal's structure and ground state.", "The magnetic order is undecided, since the lowest states are too close to rank with confidence.", "The gap depends on the order: in r²SCAN+rVV10 and on the same k-points, another state, with a net moment of 1.0 μB per formula unit, has a gap that is 0.15 eV narrower."]}}